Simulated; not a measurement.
{"formula": "KMnGa2(PO4)3·2H2O", "space_group": "C2/c", "property": "infrared spectrum", "method": {"name": "r²SCAN+U (U = 1.7 eV on Mn), from the harmonic vibrations at Γ and the Born charges, with those charges from Berry phases, and with the electronic permittivity in HSE06", "program": "dft", "known_error": "In our tests of r²SCAN on 200 measured infrared and Raman lines of 41 crystals, half of the frequencies were within 1.6% and nine in ten within 7%, soft ones worst, but no intensity was compared with a measurement; none of those tests was on a magnet."}, "notes": ["In our tests HSE06's electronic permittivity was 5% below the measured one in MnO, and 7 to 25% below PBEsol+U's in four oxides.", "By symmetry, the optical modes are 36Ag + 39Bg, seen in Raman spectra alone; and 35Au + 37Bu, seen in infrared spectra alone.", "Only a few kinds of bond are examined in naming a mode's motion, so it may also stretch others.", "The lines are at their harmonic, transverse frequencies. Stability away from Γ wasn't calculated. Intensities are areas, averaged over directions and for a mole of the formula as it's written. A relative one has the largest as 100, and is null where symmetry forbids the line. Brackets give the direction of the field that is absorbed. Only the main shares of the kinetic energy are given.", "Harmonic stretches of bonds to H lie several per cent above the real ones.", "The remaining notes are on the crystal's structure and ground state.", "In our tests on oxides of divalent Mn or Ni, the gap in r²SCAN with a U was mostly too narrow, by up to 1.8 eV.", "r²SCAN+U can choose the wrong magnetic order, or give one to a crystal that really has none."], "caution": "The crystal's structure or ground state is in some doubt; see the notes after the results.", "structure": {"cell": {"a": 13.552, "b": 10.124, "c": 8.869, "beta": 107.56}, "sites": [["K", "4e", 0, 0.1382, 0.25], ["Mn", "4e", 0, 0.7829, 0.25], ["Ga", "8f", 0.1693, 0.4264, 0.5683], ["H", "8f", 0.144, 0.2661, 0.0576], ["H", "8f", 0.1504, 0.1175, 0.0126], ["P", "4e", 0, 0.4966, 0.25], ["P", "8f", 0.2125, 0.1261, 0.6802], ["O", "8f", 0.0591, 0.4036, 0.3833], ["O", "8f", 0.0704, 0.4065, 0.6955], ["O", "8f", 0.1046, 0.0964, 0.6877], ["O", "8f", 0.1027, 0.1918, 1.0015], ["O", "8f", 0.204, 0.4081, 0.1607], ["O", "8f", 0.2299, 0.0432, 0.5447], ["O", "8f", 0.2341, 0.2732, 0.6591]], "relaxed_in": "r²SCAN+U (U = 1.7 eV on Mn)", "starting_structure": "a measured one from the Crystallography Open Database"}, "values": {"infrared_active_lines": 72, "strongest_line_cm-1": 3523, "its_intensity_km_per_mol": 2138, "total_intensity_km_per_mol": 18025, "highest_polar_longitudinal_frequency_cm-1": 3546, "lines": [{"frequency_cm-1": 36, "symmetry": "Bg", "relative_intensity": null, "raman_active": true, "kinetic_energy": "K 97%"}, {"frequency_cm-1": 40, "symmetry": "Bu (⊥ b)", "relative_intensity": 3, "raman_active": false, "kinetic_energy": "K 92%"}, {"frequency_cm-1": 69, "symmetry": "Bu (⊥ b)", "relative_intensity": 2, "raman_active": false, "kinetic_energy": "K 74%, O 17%"}, {"frequency_cm-1": 70, "symmetry": "Bg", "relative_intensity": null, "raman_active": true, "kinetic_energy": "K 80%"}, {"frequency_cm-1": 72, "symmetry": "Ag", "relative_intensity": null, "raman_active": true, "kinetic_energy": "O 49%, Mn 18%, K 16%"}, {"frequency_cm-1": 86, "symmetry": "Bg", "relative_intensity": null, "raman_active": true, "kinetic_energy": "O 43%, Mn 42%"}, {"frequency_cm-1": 90, "symmetry": "Ag", "relative_intensity": null, "raman_active": true, "kinetic_energy": "O 67%, P 17%"}, {"frequency_cm-1": 97, "symmetry": "Au (∥ b)", "relative_intensity": 0, "raman_active": false, "kinetic_energy": "O 65%, P 17%, K 15%"}, {"frequency_cm-1": 98, "symmetry": "Bg", "relative_intensity": null, "raman_active": true, "kinetic_energy": "O 77%"}, {"frequency_cm-1": 102, "symmetry": "Bu (⊥ b)", "relative_intensity": 0, "raman_active": false, "kinetic_energy": "Mn 51%, O 29%"}, {"frequency_cm-1": 104, "symmetry": "Ag", "relative_intensity": null, "raman_active": true, "kinetic_energy": "O 71%, K 15%"}, {"frequency_cm-1": 109, "symmetry": "Bg", "relative_intensity": null, "raman_active": true, "kinetic_energy": "O 61%"}, {"frequency_cm-1": 111, "symmetry": "Bu (⊥ b)", "relative_intensity": 0, "raman_active": false, "kinetic_energy": "O 61%"}, {"frequency_cm-1": 111, "symmetry": "Au (∥ b)", "relative_intensity": 3, "raman_active": false, "kinetic_energy": "K 61%, O 25%"}, {"frequency_cm-1": 118, "symmetry": "Ag", "relative_intensity": null, "raman_active": true, "kinetic_energy": "K 53%, O 32%"}, {"frequency_cm-1": 120, "symmetry": "Au (∥ b)", "relative_intensity": 0, "raman_active": false, "kinetic_energy": "O 54%, Ga 18%"}, {"frequency_cm-1": 124, "symmetry": "Bu (⊥ b)", "relative_intensity": 1, "raman_active": false, "kinetic_energy": "O 72%, P 20%", "motion": "shifts PO₄ groups"}, {"frequency_cm-1": 126, "symmetry": "Bg", "relative_intensity": null, "raman_active": true, "kinetic_energy": "O 38%, Ga 25%, Mn 25%"}, {"frequency_cm-1": 143, "symmetry": "Ag", "relative_intensity": null, "raman_active": true, "kinetic_energy": "O 48%, Ga 40%"}, {"frequency_cm-1": 146, "symmetry": "Bg", "relative_intensity": null, "raman_active": true, "kinetic_energy": "O 56%, P 17%, Mn 16%"}, {"frequency_cm-1": 150, "symmetry": "Bu (⊥ b)", "relative_intensity": 0, "raman_active": false, "kinetic_energy": "O 82%"}, {"frequency_cm-1": 151, "symmetry": "Au (∥ b)", "relative_intensity": 0, "raman_active": false, "kinetic_energy": "O 79%", "motion": "shifts H₂O groups"}, {"frequency_cm-1": 152, "symmetry": "Bg", "relative_intensity": null, "raman_active": true, "kinetic_energy": "Ga 49%, O 43%"}, {"frequency_cm-1": 152, "symmetry": "Ag", "relative_intensity": null, "raman_active": true, "kinetic_energy": "O 67%, Ga 16%"}, {"frequency_cm-1": 157, "symmetry": "Bu (⊥ b)", "relative_intensity": 2, "raman_active": false, "kinetic_energy": "O 67%"}, {"frequency_cm-1": 161, "symmetry": "Au (∥ b)", "relative_intensity": 0, "raman_active": false, "kinetic_energy": "O 69%"}, {"frequency_cm-1": 162, "symmetry": "Bg", "relative_intensity": null, "raman_active": true, "kinetic_energy": "O 69%, Mn 20%"}, {"frequency_cm-1": 170, "symmetry": "Ag", "relative_intensity": null, "raman_active": true, "kinetic_energy": "O 73%, Ga 16%"}, {"frequency_cm-1": 171, "symmetry": "Bu (⊥ b)", "relative_intensity": 8, "raman_active": false, "kinetic_energy": "O 68%"}, {"frequency_cm-1": 175, "symmetry": "Au (∥ b)", "relative_intensity": 1, "raman_active": false, "kinetic_energy": "O 38%, Mn 32%, Ga 25%"}, {"frequency_cm-1": 176, "symmetry": "Bg", "relative_intensity": null, "raman_active": true, "kinetic_energy": "O 58%, Ga 28%"}, {"frequency_cm-1": 176, "symmetry": "Ag", "relative_intensity": null, "raman_active": true, "kinetic_energy": "Ga 49%, O 35%"}, {"frequency_cm-1": 185, "symmetry": "Ag", "relative_intensity": null, "raman_active": true, "kinetic_energy": "O 83%"}, {"frequency_cm-1": 194, "symmetry": "Bg", "relative_intensity": null, "raman_active": true, "kinetic_energy": "O 61%, Mn 17%"}, {"frequency_cm-1": 195, "symmetry": "Au (∥ b)", "relative_intensity": 2, "raman_active": false, "kinetic_energy": "O 77%", "motion": "shifts H₂O groups"}, {"frequency_cm-1": 199, "symmetry": "Ag", "relative_intensity": null, "raman_active": true, "kinetic_energy": "O 78%"}, {"frequency_cm-1": 201, "symmetry": "Bu (⊥ b)", "relative_intensity": 3, "raman_active": false, "kinetic_energy": "O 65%, Mn 19%"}, {"frequency_cm-1": 202, "symmetry": "Bg", "relative_intensity": null, "raman_active": true, "kinetic_energy": "O 82%"}, {"frequency_cm-1": 208, "symmetry": "Ag", "relative_intensity": null, "raman_active": true, "kinetic_energy": "O 67%"}, {"frequency_cm-1": 212, "symmetry": "Au (∥ b)", "relative_intensity": 0, "raman_active": false, "kinetic_energy": "O 53%, Ga 43%"}, {"frequency_cm-1": 219, "symmetry": "Au (∥ b)", "relative_intensity": 1, "raman_active": false, "kinetic_energy": "O 78%"}, {"frequency_cm-1": 220, "symmetry": "Bu (⊥ b)", "relative_intensity": 10, "raman_active": false, "kinetic_energy": "O 52%, Ga 32%"}, {"frequency_cm-1": 223, "symmetry": "Bg", "relative_intensity": null, "raman_active": true, "kinetic_energy": "O 61%, Ga 22%"}, {"frequency_cm-1": 225, "symmetry": "Bu (⊥ b)", "relative_intensity": 18, "raman_active": false, "kinetic_energy": "O 58%, Ga 34%"}, {"frequency_cm-1": 232, "symmetry": "Au (∥ b)", "relative_intensity": 1, "raman_active": false, "kinetic_energy": "O 71%", "motion": "turns PO₄ groups"}, {"frequency_cm-1": 233, "symmetry": "Bu (⊥ b)", "relative_intensity": 8, "raman_active": false, "kinetic_energy": "O 63%, Ga 20%"}, {"frequency_cm-1": 238, "symmetry": "Bg", "relative_intensity": null, "raman_active": true, "kinetic_energy": "O 54%, Ga 30%, P 15%"}, {"frequency_cm-1": 247, "symmetry": "Ag", "relative_intensity": null, "raman_active": true, "kinetic_energy": "Ga 54%, O 41%"}, {"frequency_cm-1": 249, "symmetry": "Au (∥ b)", "relative_intensity": 4, "raman_active": false, "kinetic_energy": "O 48%, Ga 29%"}, {"frequency_cm-1": 260, "symmetry": "Ag", "relative_intensity": null, "raman_active": true, "kinetic_energy": "O 36%, Mn 31%, Ga 24%"}, {"frequency_cm-1": 265, "symmetry": "Bu (⊥ b)", "relative_intensity": 0, "raman_active": false, "kinetic_energy": "Ga 56%, O 37%"}, {"frequency_cm-1": 272, "symmetry": "Au (∥ b)", "relative_intensity": 2, "raman_active": false, "kinetic_energy": "O 56%, Ga 30%"}, {"frequency_cm-1": 275, "symmetry": "Bg", "relative_intensity": null, "raman_active": true, "kinetic_energy": "O 43%, Ga 41%"}, {"frequency_cm-1": 284, "symmetry": "Ag", "relative_intensity": null, "raman_active": true, "kinetic_energy": "O 85%", "motion": "shifts H₂O groups"}, {"frequency_cm-1": 289, "symmetry": "Au (∥ b)", "relative_intensity": 0, "raman_active": false, "kinetic_energy": "O 77%", "motion": "shifts H₂O groups"}, {"frequency_cm-1": 299, "symmetry": "Bg", "relative_intensity": null, "raman_active": true, "kinetic_energy": "O 79%"}, {"frequency_cm-1": 310, "symmetry": "Bu (⊥ b)", "relative_intensity": 0, "raman_active": false, "kinetic_energy": "O 90%", "motion": "turns PO₄ groups"}, {"frequency_cm-1": 316, "symmetry": "Bg", "relative_intensity": null, "raman_active": true, "kinetic_energy": "O 73%, Mn 16%", "motion": "shifts H₂O groups"}, {"frequency_cm-1": 320, "symmetry": "Bu (⊥ b)", "relative_intensity": 0, "raman_active": false, "kinetic_energy": "O 75%", "motion": "shifts H₂O groups"}, {"frequency_cm-1": 325, "symmetry": "Bu (⊥ b)", "relative_intensity": 12, "raman_active": false, "kinetic_energy": "O 78%"}, {"frequency_cm-1": 328, "symmetry": "Au (∥ b)", "relative_intensity": 3, "raman_active": false, "kinetic_energy": "O 84%"}, {"frequency_cm-1": 336, "symmetry": "Ag", "relative_intensity": null, "raman_active": true, "kinetic_energy": "O 74%, Ga 16%"}, {"frequency_cm-1": 358, "symmetry": "Bg", "relative_intensity": null, "raman_active": true, "kinetic_energy": "O 68%"}, {"frequency_cm-1": 363, "symmetry": "Au (∥ b)", "relative_intensity": 1, "raman_active": false, "kinetic_energy": "O 91%", "motion": "bends PO₄ groups"}, {"frequency_cm-1": 396, "symmetry": "Bu (⊥ b)", "relative_intensity": 7, "raman_active": false, "kinetic_energy": "O 82%"}, {"frequency_cm-1": 408, "symmetry": "Ag", "relative_intensity": null, "raman_active": true, "kinetic_energy": "O 95%", "motion": "bends PO₄ groups"}, {"frequency_cm-1": 411, "symmetry": "Bg", "relative_intensity": null, "raman_active": true, "kinetic_energy": "O 86%"}, {"frequency_cm-1": 416, "symmetry": "Au (∥ b)", "relative_intensity": 0, "raman_active": false, "kinetic_energy": "O 87%", "motion": "bends PO₄ groups"}, {"frequency_cm-1": 425, "symmetry": "Bu (⊥ b)", "relative_intensity": 4, "raman_active": false, "kinetic_energy": "O 83%"}, {"frequency_cm-1": 427, "symmetry": "Ag", "relative_intensity": null, "raman_active": true, "kinetic_energy": "O 90%", "motion": "bends PO₄ groups"}, {"frequency_cm-1": 431, "symmetry": "Bg", "relative_intensity": null, "raman_active": true, "kinetic_energy": "O 84%"}, {"frequency_cm-1": 440, "symmetry": "Bu (⊥ b)", "relative_intensity": 15, "raman_active": false, "kinetic_energy": "O 77%, Ga 16%"}, {"frequency_cm-1": 445, "symmetry": "Au (∥ b)", "relative_intensity": 20, "raman_active": false, "kinetic_energy": "O 73%, Ga 19%"}, {"frequency_cm-1": 448, "symmetry": "Bg", "relative_intensity": null, "raman_active": true, "kinetic_energy": "O 78%, Ga 18%", "motion": "stretches Ga–O"}, {"frequency_cm-1": 459, "symmetry": "Ag", "relative_intensity": null, "raman_active": true, "kinetic_energy": "O 76%, Ga 17%"}, {"frequency_cm-1": 492, "symmetry": "Bu (⊥ b)", "relative_intensity": 2, "raman_active": false, "kinetic_energy": "O 80%", "motion": "bends PO₄ groups"}, {"frequency_cm-1": 496, "symmetry": "Bg", "relative_intensity": null, "raman_active": true, "kinetic_energy": "O 83%", "motion": "bends PO₄ groups"}, {"frequency_cm-1": 500, "symmetry": "Ag", "relative_intensity": null, "raman_active": true, "kinetic_energy": "O 84%", "motion": "bends PO₄ groups"}, {"frequency_cm-1": 501, "symmetry": "Au (∥ b)", "relative_intensity": 0, "raman_active": false, "kinetic_energy": "O 96%", "motion": "bends PO₄ groups"}, {"frequency_cm-1": 510, "symmetry": "Bg", "relative_intensity": null, "raman_active": true, "kinetic_energy": "O 71%, P 28%", "motion": "bends PO₄ groups"}, {"frequency_cm-1": 515, "symmetry": "Ag", "relative_intensity": null, "raman_active": true, "kinetic_energy": "O 78%, P 20%", "motion": "bends PO₄ groups"}, {"frequency_cm-1": 516, "symmetry": "Au (∥ b)", "relative_intensity": 3, "raman_active": false, "kinetic_energy": "O 77%, P 16%", "motion": "bends PO₄ groups"}, {"frequency_cm-1": 520, "symmetry": "Bu (⊥ b)", "relative_intensity": 12, "raman_active": false, "kinetic_energy": "O 66%, P 32%", "motion": "bends PO₄ groups"}, {"frequency_cm-1": 538, "symmetry": "Au (∥ b)", "relative_intensity": 0, "raman_active": false, "kinetic_energy": "O 88%", "motion": "bends PO₄ groups"}, {"frequency_cm-1": 539, "symmetry": "Bu (⊥ b)", "relative_intensity": 2, "raman_active": false, "kinetic_energy": "O 63%, P 33%", "motion": "bends PO₄ groups"}, {"frequency_cm-1": 543, "symmetry": "Bg", "relative_intensity": null, "raman_active": true, "kinetic_energy": "O 74%, P 22%", "motion": "bends PO₄ groups"}, {"frequency_cm-1": 549, "symmetry": "Ag", "relative_intensity": null, "raman_active": true, "kinetic_energy": "O 89%", "motion": "bends PO₄ groups"}, {"frequency_cm-1": 549, "symmetry": "Bu (⊥ b)", "relative_intensity": 1, "raman_active": false, "kinetic_energy": "O 80%, P 17%", "motion": "bends PO₄ groups"}, {"frequency_cm-1": 550, "symmetry": "Bg", "relative_intensity": null, "raman_active": true, "kinetic_energy": "O 69%, P 28%", "motion": "bends PO₄ groups"}, {"frequency_cm-1": 557, "symmetry": "Bu (⊥ b)", "relative_intensity": 3, "raman_active": false, "kinetic_energy": "O 57%, P 34%", "motion": "bends PO₄ groups"}, {"frequency_cm-1": 564, "symmetry": "Bg", "relative_intensity": null, "raman_active": true, "kinetic_energy": "O 59%, P 28%", "motion": "bends PO₄ groups"}, {"frequency_cm-1": 565, "symmetry": "Au (∥ b)", "relative_intensity": 1, "raman_active": false, "kinetic_energy": "O 51%, P 37%", "motion": "bends PO₄ groups"}, {"frequency_cm-1": 576, "symmetry": "Ag", "relative_intensity": null, "raman_active": true, "kinetic_energy": "O 59%, P 26%", "motion": "bends PO₄ groups"}, {"frequency_cm-1": 588, "symmetry": "Ag", "relative_intensity": null, "raman_active": true, "kinetic_energy": "H 76%, O 16%", "motion": "turns H₂O groups"}, {"frequency_cm-1": 592, "symmetry": "Au (∥ b)", "relative_intensity": 20, "raman_active": false, "kinetic_energy": "H 86%", "motion": "turns H₂O groups"}, {"frequency_cm-1": 598, "symmetry": "Bu (⊥ b)", "relative_intensity": 0, "raman_active": false, "kinetic_energy": "H 83%", "motion": "turns H₂O groups"}, {"frequency_cm-1": 603, "symmetry": "Bg", "relative_intensity": null, "raman_active": true, "kinetic_energy": "H 77%, O 18%", "motion": "turns H₂O groups"}, {"frequency_cm-1": 659, "symmetry": "Au (∥ b)", "relative_intensity": 3, "raman_active": false, "kinetic_energy": "O 64%, P 26%", "motion": "bends PO₄ groups"}, {"frequency_cm-1": 660, "symmetry": "Bu (⊥ b)", "relative_intensity": 16, "raman_active": false, "kinetic_energy": "O 46%, H 35%, P 15%", "motion": "bends PO₄ groups"}, {"frequency_cm-1": 664, "symmetry": "Ag", "relative_intensity": null, "raman_active": true, "kinetic_energy": "O 63%, H 18%, P 18%", "motion": "bends PO₄ groups"}, {"frequency_cm-1": 686, "symmetry": "Ag", "relative_intensity": null, "raman_active": true, "kinetic_energy": "O 68%, P 25%", "motion": "bends PO₄ groups"}, {"frequency_cm-1": 687, "symmetry": "Bg", "relative_intensity": null, "raman_active": true, "kinetic_energy": "O 62%, P 18%", "motion": "bends PO₄ groups"}, {"frequency_cm-1": 700, "symmetry": "Au (∥ b)", "relative_intensity": 9, "raman_active": false, "kinetic_energy": "O 69%, P 22%", "motion": "bends PO₄ groups"}, {"frequency_cm-1": 736, "symmetry": "Au (∥ b)", "relative_intensity": 2, "raman_active": false, "kinetic_energy": "H 86%", "motion": "turns H₂O groups"}, {"frequency_cm-1": 749, "symmetry": "Bu (⊥ b)", "relative_intensity": 17, "raman_active": false, "kinetic_energy": "H 63%, O 28%", "motion": "turns H₂O groups"}, {"frequency_cm-1": 751, "symmetry": "Ag", "relative_intensity": null, "raman_active": true, "kinetic_energy": "H 86%", "motion": "turns H₂O groups"}, {"frequency_cm-1": 760, "symmetry": "Bg", "relative_intensity": null, "raman_active": true, "kinetic_energy": "H 79%, O 17%", "motion": "turns H₂O groups"}, {"frequency_cm-1": 775, "symmetry": "Bu (⊥ b)", "relative_intensity": 0, "raman_active": false, "kinetic_energy": "H 95%", "motion": "turns H₂O groups"}, {"frequency_cm-1": 779, "symmetry": "Bg", "relative_intensity": null, "raman_active": true, "kinetic_energy": "H 95%", "motion": "turns H₂O groups"}, {"frequency_cm-1": 785, "symmetry": "Au (∥ b)", "relative_intensity": 1, "raman_active": false, "kinetic_energy": "H 89%", "motion": "turns H₂O groups"}, {"frequency_cm-1": 786, "symmetry": "Ag", "relative_intensity": null, "raman_active": true, "kinetic_energy": "H 90%", "motion": "turns H₂O groups"}, {"frequency_cm-1": 960, "symmetry": "Bu (⊥ b)", "relative_intensity": 46, "raman_active": false, "kinetic_energy": "O 61%, P 39%", "motion": "stretches P–O antisymmetrically"}, {"frequency_cm-1": 966, "symmetry": "Bg", "relative_intensity": null, "raman_active": true, "kinetic_energy": "O 64%, P 35%", "motion": "stretches P–O antisymmetrically"}, {"frequency_cm-1": 977, "symmetry": "Au (∥ b)", "relative_intensity": 26, "raman_active": false, "kinetic_energy": "O 82%, P 17%", "motion": "stretches P–O"}, {"frequency_cm-1": 982, "symmetry": "Ag", "relative_intensity": null, "raman_active": true, "kinetic_energy": "O 62%, P 37%", "motion": "stretches P–O antisymmetrically"}, {"frequency_cm-1": 993, "symmetry": "Au (∥ b)", "relative_intensity": 15, "raman_active": false, "kinetic_energy": "O 93%", "motion": "stretches P–O"}, {"frequency_cm-1": 1001, "symmetry": "Bg", "relative_intensity": null, "raman_active": true, "kinetic_energy": "O 78%, P 21%", "motion": "stretches P–O"}, {"frequency_cm-1": 1002, "symmetry": "Ag", "relative_intensity": null, "raman_active": true, "kinetic_energy": "O 89%", "motion": "stretches P–O"}, {"frequency_cm-1": 1005, "symmetry": "Bu (⊥ b)", "relative_intensity": 43, "raman_active": false, "kinetic_energy": "O 82%, P 17%", "motion": "stretches P–O"}, {"frequency_cm-1": 1009, "symmetry": "Ag", "relative_intensity": null, "raman_active": true, "kinetic_energy": "O 88%", "motion": "stretches P–O"}, {"frequency_cm-1": 1010, "symmetry": "Bu (⊥ b)", "relative_intensity": 67, "raman_active": false, "kinetic_energy": "O 70%, P 29%", "motion": "stretches P–O antisymmetrically"}, {"frequency_cm-1": 1022, "symmetry": "Au (∥ b)", "relative_intensity": 14, "raman_active": false, "kinetic_energy": "O 80%, P 18%", "motion": "stretches P–O"}, {"frequency_cm-1": 1039, "symmetry": "Bg", "relative_intensity": null, "raman_active": true, "kinetic_energy": "O 68%, P 31%", "motion": "stretches P–O antisymmetrically"}, {"frequency_cm-1": 1040, "symmetry": "Ag", "relative_intensity": null, "raman_active": true, "kinetic_energy": "O 78%, P 22%", "motion": "stretches P–O"}, {"frequency_cm-1": 1048, "symmetry": "Bu (⊥ b)", "relative_intensity": 54, "raman_active": false, "kinetic_energy": "O 66%, P 34%", "motion": "stretches P–O antisymmetrically"}, {"frequency_cm-1": 1053, "symmetry": "Bg", "relative_intensity": null, "raman_active": true, "kinetic_energy": "O 68%, P 32%", "motion": "stretches P–O antisymmetrically"}, {"frequency_cm-1": 1071, "symmetry": "Au (∥ b)", "relative_intensity": 65, "raman_active": false, "kinetic_energy": "O 65%, P 35%", "motion": "stretches P–O antisymmetrically"}, {"frequency_cm-1": 1071, "symmetry": "Ag", "relative_intensity": null, "raman_active": true, "kinetic_energy": "O 64%, P 35%", "motion": "stretches P–O antisymmetrically"}, {"frequency_cm-1": 1105, "symmetry": "Bg", "relative_intensity": null, "raman_active": true, "kinetic_energy": "O 59%, P 40%", "motion": "stretches P–O antisymmetrically"}, {"frequency_cm-1": 1105, "symmetry": "Bu (⊥ b)", "relative_intensity": 53, "raman_active": false, "kinetic_energy": "O 58%, P 42%", "motion": "stretches P–O antisymmetrically"}, {"frequency_cm-1": 1132, "symmetry": "Au (∥ b)", "relative_intensity": 8, "raman_active": false, "kinetic_energy": "O 59%, P 41%", "motion": "stretches P–O antisymmetrically"}, {"frequency_cm-1": 1146, "symmetry": "Ag", "relative_intensity": null, "raman_active": true, "kinetic_energy": "O 59%, P 40%", "motion": "stretches P–O antisymmetrically"}, {"frequency_cm-1": 1148, "symmetry": "Bg", "relative_intensity": null, "raman_active": true, "kinetic_energy": "O 62%, P 38%", "motion": "stretches P–O antisymmetrically"}, {"frequency_cm-1": 1149, "symmetry": "Bu (⊥ b)", "relative_intensity": 5, "raman_active": false, "kinetic_energy": "O 65%, P 35%", "motion": "stretches P–O antisymmetrically"}, {"frequency_cm-1": 1154, "symmetry": "Au (∥ b)", "relative_intensity": 0, "raman_active": false, "kinetic_energy": "O 64%, P 36%", "motion": "stretches P–O antisymmetrically"}, {"frequency_cm-1": 1654, "symmetry": "Au (∥ b)", "relative_intensity": 0, "raman_active": false, "kinetic_energy": "H 94%", "motion": "bends H₂O groups"}, {"frequency_cm-1": 1654, "symmetry": "Bu (⊥ b)", "relative_intensity": 7, "raman_active": false, "kinetic_energy": "H 94%", "motion": "bends H₂O groups"}, {"frequency_cm-1": 1663, "symmetry": "Ag", "relative_intensity": null, "raman_active": true, "kinetic_energy": "H 94%", "motion": "bends H₂O groups"}, {"frequency_cm-1": 1664, "symmetry": "Bg", "relative_intensity": null, "raman_active": true, "kinetic_energy": "H 94%", "motion": "bends H₂O groups"}, {"frequency_cm-1": 3447, "symmetry": "Bg", "relative_intensity": null, "raman_active": true, "kinetic_energy": "H 95%", "motion": "stretches O–H"}, {"frequency_cm-1": 3450, "symmetry": "Bu (⊥ b)", "relative_intensity": 64, "raman_active": false, "kinetic_energy": "H 95%", "motion": "stretches O–H"}, {"frequency_cm-1": 3450, "symmetry": "Ag", "relative_intensity": null, "raman_active": true, "kinetic_energy": "H 95%", "motion": "stretches O–H"}, {"frequency_cm-1": 3457, "symmetry": "Au (∥ b)", "relative_intensity": 39, "raman_active": false, "kinetic_energy": "H 95%", "motion": "stretches O–H"}, {"frequency_cm-1": 3520, "symmetry": "Ag", "relative_intensity": null, "raman_active": true, "kinetic_energy": "H 93%", "motion": "stretches O–H"}, {"frequency_cm-1": 3523, "symmetry": "Au (∥ b)", "relative_intensity": 100, "raman_active": false, "kinetic_energy": "H 93%", "motion": "stretches O–H"}, {"frequency_cm-1": 3524, "symmetry": "Bg", "relative_intensity": null, "raman_active": true, "kinetic_energy": "H 93%", "motion": "stretches O–H"}, {"frequency_cm-1": 3530, "symmetry": "Bu (⊥ b)", "relative_intensity": 11, "raman_active": false, "kinetic_energy": "H 93%", "motion": "stretches O–H antisymmetrically"}]}, "ground_state": {"method": "r²SCAN+U", "program": "dft", "energy_above_hull_meV_per_atom": 0, "magnetic_order": "ferromagnetic", "kind_of_order_is_decided_in_this_method": false}, "notes_on_the_results": {"notes": ["The Born charges, as means over directions and each element's atoms, are 1.25 for K, 2.30 for Mn, 3.19 for Ga, 0.57 for H, 3.47 for P and −1.62 for O. A line's dipole needn't follow from the mean Born charges, since their principal values run from 0.24 to 1.14 for H and from −2.94 to −0.77 for O.", "The remaining notes are on the crystal's structure and ground state.", "The magnetic order is undecided, since the lowest states are too close to rank with confidence.", "The gap depends on the order: in r²SCAN+U and on the same k-points, another state, with opposed spins and no net moment, has a gap that is 0.07 eV wider."]}, "run_times": {"this_property": ["r²SCAN+U finite-difference Γ-point phonons with their ground state (50 atoms, 18 k-points, spin-polarised): 51 min on 16 vCPUs (Intel Xeon).", "r²SCAN+U single point with Berry-phase polarisation, 76 runs (50 atoms, 3×3×3 k-mesh, spin-polarised): 25 to 75 s each on 16 vCPUs (Intel Xeon), summing to 61 min.", "HSE06 single point (50 atoms, 9 k-points, spin-polarised): 1.7 min on 16 vCPUs (Intel Xeon).", "HSE06 DFPT permittivity and Born charges with their ground state (50 atoms, 9 k-points, further k-points of its own for the field's response, spin-polarised): 13 min on 32 vCPUs (Intel Xeon).", "Together these used 37 vCPU-hours."]}}